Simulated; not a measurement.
{"what": "The least recoil energy that knocks SiCl₃ off a surface, as in sputtering and in the ion step of plasma atomic layer etching", "surface": "Si₀.₅Ge₀.₅(100)-(2×1), with one H on each dimer atom, then modified (added HCl: 3 in the cell, or 2.4 per nm²)", "kick": "It's given to the group SiCl₃, led by its Si, along the outward normal. All its atoms get the same velocity, whereas a real collision usually hits one. Of a recoil of the Si alone, only 21% would be the motion of the group as a whole, so its threshold could be quite different.", "series": "Other records change the material, its ending, the modifier, its coverage, the kicked atoms or the angle.", "method": "Born–Oppenheimer molecular dynamics in plane-wave PAW DFT, with r²SCAN in VASP, a cutoff of 400 eV and no dipole correction. It has a shifted 2×2 mesh, Gaussian smearing of 0.08 eV, whose free energy it follows, and the PAW files Cl, Ge, H and Si.", "search": "The kicked atoms are given one common velocity, and the rest start still, at 0 K. Velocity Verlet moves them on VASP's forces, with no thermostat and a time step that keeps each move under about 0.1 Å. As bonds stretch, the electrons are solved again from spin-polarised starts, and a lower state is taken. A trial near the threshold then goes back to about where that state became the lower. The energy that it still gains is added to the outward motion of the kicked atoms and their ligands. A trial ends once the leading atom has turned back, or has come clear, with whatever it carries, by 2.5 Å more than the covalent radii's sum and at least 4 Å, or by 0.8 Å less once it's over the whole slab and pulled by under 0.2 eV/Å. One that does neither in 1.6 ps or 700 steps, or that nears the slab's next image, counts as not leaving. One that is clear counts as leaving if it has energy to spare. That is its kinetic energy along the normal, less the binding that remains and the numerical drift of the total energy, of which a hot molecule, or one with atoms that weren't kicked, is charged only its rise's share. The binding comes from the slab and the fragment calculated apart, each neutral and as it stands. Kicks are tried until one that takes it off and one that doesn't lie within 6%. That assumes that a stronger kick never does less, which can fail where the atom runs into others or can take them with it. Where that seemed likely, a weaker kick was tried too.", "limits": "This is one site and one direction, and counts only the first flight. What leaves is taken to be neutral, and the electrons stay in their lowest state that was found. Their total spin is free to change, which a real flight may be too quick for, and would then cost more. There are no vibrations, which would spread the threshold, and no spin–orbit coupling, which would lower it for a heavy open-shell atom. It isn't the ion energy at which sputtering begins, since an ion passes on only part of its energy, and that has to be turned outwards.", "check_against_measurements": "Three thresholds in r²SCAN were checked against electron-beam damage. A threshold's largest part is the energy to free an atom, which was checked by 24 elements' cohesive energies, without zero-point or spin–orbit terms. In r²SCAN those are a mean of 0.36 eV (6%) off, and the differences between elements 0.51 eV (25%), of which 94% have the right sign. The three thresholds meet the marks that were set beforehand, and those differences miss theirs, of 20%. Neither check has a surface of this sort, so it's unchecked.", "slab": "Cl₃Ge₂₈H₂₇Si₂₈, over 122 Å². The slab was cut from the bulk crystal, with 7 atomic layers and an H-capped back. The lowest 2 layers and their H are held. Of the surface before its modification: The alloy is one random arrangement, with each layer half Ge and every dimer Si–Ge, whereas Ge gathers at a real face. The modified layer is the lowest, in r²SCAN+rVV10 in our DFT code, of those that learned potentials proposed after 4,885 trial structures. A plasma leaves a layer that is less ordered, and often thicker. Its lattice is r²SCAN+rVV10's, from our DFT code. Its free atoms were relaxed in r²SCAN in VASP, to a largest force of 0.04 eV/Å.", "threshold_in_r²SCAN": {"eV": 3.83, "between_eV": [3.723, 3.928], "found": "as the middle of those two kicks, to within 2.7%", "the_Si_leaves_just_above_it_as": "SiCl₃", "ratio_to_the_frozen_removal_energy": 1.39}, "the_kicked_atoms": {"about": "In r²SCAN, before the kick. Bonds are judged by distance, up to 1.25 times the covalent radii's sum, but none is counted between a compound's cations, and only one for an H on a non-metal. Bader's charges scatter by about 0.1 e between like atoms, and divide a bond between the host's own atoms unreliably.", "kicked_mass_Da": 134.4, "depth_of_the_Si_under_the_highest_atom_Å": 1.08, "bonds_to_the_rest_Å": {"Si–Ge": [2.36]}, "bonds_within_the_group_Å": {"Si–Cl": [2.04, 2.05, 2.05]}, "Bader_charges_e": {"the_kicked_Si": 2.14, "the_whole_group": -0.08, "mean_of_the_atoms_that_hold_it": {"Ge": -0.22}}, "the_slab's_gap_on_these_k_points_eV": 1.84}, "frozen_removal_energy": {"about": "The energy to take the kicked atoms far away with every atom frozen, theirs and the slab's, as single points on the r²SCAN structure. The slab and the free atoms are each neutral, and each the lowest that a few starting spins led to. The other methods start from r²SCAN's electronic states, and only rVV10 has long-range dispersion. Nothing relaxes, so it's more than a desorption energy.", "eV": {"r²SCAN": 2.75, "r²SCAN+rVV10": 3.04, "PBEsol": 2.8, "RPBE": 2.19, "HSE06": 2.69}, "the_methods": "agree that it costs energy", "spread_eV": 0.86, "spread_%_of_r²SCAN's": 31.2, "moments_in_r²SCAN_μB": {"free SiCl₃": 1, "the slab that is left": 1.0}}, "trials_in_r²SCAN": [{"kick_eV": 3.723, "outcome": "the Si turned back", "after_fs": 412, "steps_calculated": 188, "highest_rise_of_the_group's_centre_Å": 2.47, "gained_by_changes_of_spin_state_eV": 0.04, "drift_of_the_total_energy_%_of_the_kick": 0.2}, {"kick_eV": 3.928, "outcome": "SiCl₃ leaves", "after_fs": 243, "steps_calculated": 113, "highest_rise_of_the_group's_centre_Å": 2.8, "kinetic_energy_along_the_normal_eV": 0.13, "binding_that_remains_eV": 0.08, "spare_eV": 0.06, "gained_by_changes_of_spin_state_eV": 0.03, "drift_of_the_total_energy_%_of_the_kick": -0.3}, {"kick_eV": 4.144, "outcome": "SiCl₃ leaves", "after_fs": 227, "steps_calculated": 106, "highest_rise_of_the_group's_centre_Å": 2.98, "kinetic_energy_along_the_normal_eV": 0.32, "binding_that_remains_eV": 0.07, "spare_eV": 0.28, "gained_by_changes_of_spin_state_eV": 0.02, "drift_of_the_total_energy_%_of_the_kick": -0.6}], "the_slowest_flight_that_left": {"about": "In r²SCAN, after the kick of 3.928 eV. The rise, the kinetic energy and the pull are along the normal, for the centre of mass of the kicked atoms with any ligands that hung on them, less any that have broken away. Their moment is that within the PAW spheres, which hold only part of it.", "columns": ["fs", "rise_Å", "kinetic_energy_eV", "the_cell's_potential_energy_eV", "pull_back_eV_per_Å", "moment_μB"], "rows": [[22.79, 0.52, 3.3, 0.53, 1.79, 0.0], [46.99, 1.01, 2.39, 1.25, 1.87, 0.0], [77.79, 1.52, 1.46, 2.08, 1.77, 0.0], [119.59, 2.02, 0.65, 2.82, 1.44, 0.0], [185.59, 2.51, 0.24, 3.32, 0.47, 0.45]], "hardest_pull_eV_per_Å": 1.88, "at_a_rise_of_Å": 0.76, "as_SiCl₃_comes_clear": {"angle_from_the_normal_deg": 31, "kinetic_energy_of_its_sideways_motion_eV": 0.05, "kinetic_energy_of_its_rotation_and_vibration_eV": 0.07, "kinetic_energy_of_the_slab_eV": 0.48, "largest_move_of_an_atom_of_the_slab_Å": 0.38}}, "tests_of_the_method": {"The frozen removal energy in r²SCAN on a Γ-centred 3×3 mesh": {"eV": 2.75, "difference_eV": 0.0, "difference_%": 0.0}}, "structure": {"about": "In Å, with atoms counted from 0.", "cell": [[11.067, 0.0, 0.0], [0.0, 11.067, 0.0], [0.0, 0.0, 26.4]], "symbols": ["Si", "Si", "Ge", "Si", "Ge", "Si", "Ge", "Ge", "Ge", "Si", "Ge", "Si", "Si", "Si", "Ge", "Ge", "H", "H", "H", "H", "H", "H", "H", "H", "H", "H", "H", "H", "H", "H", "H", "H", "Si", "Ge", "Ge", "Si", "Ge", "Si", "Si", "Ge", "Si", "Ge", "Si", "Ge", "Si", "Ge", "Ge", "Si", "Si", "Si", "Ge", "Si", "Ge", "Ge", "Si", "Si", "Ge", "Si", "Si", "Ge", "Si", "Ge", "Si", "Ge", "H", "H", "H", "H", "H", "Cl", "H", "Ge", "Si", "Ge", "Ge", "Ge", "Si", "Ge", "Si", "H", "H", "Cl", "H", "Cl", "H", "H"], "positions": [[8.3, 5.533, 2.959], [0.0, 8.3, 2.959], [8.3, 0.0, 2.959], [0.0, 2.767, 2.959], [2.767, 5.533, 2.959], [5.533, 8.3, 2.959], [2.767, 0.0, 2.959], [5.533, 2.767, 2.959], [9.683, 4.15, 4.343], [1.383, 6.917, 4.343], [9.683, 9.683, 4.343], [1.383, 1.383, 4.343], [4.15, 4.15, 4.343], [6.917, 6.917, 4.343], [4.15, 9.683, 4.343], [6.917, 1.383, 4.343], [7.483, 4.721, 2.046], [9.133, 6.326, 2.044], [0.831, 9.102, 2.049], [10.237, 7.505, 2.044], [7.467, 10.225, 2.018], [9.121, 0.841, 2.006], [10.257, 1.954, 2.036], [0.807, 3.582, 2.037], [3.584, 6.371, 2.0], [1.93, 4.685, 2.029], [6.342, 9.119, 2.042], [4.724, 7.488, 2.036], [1.928, 10.234, 2.017], [3.598, 0.842, 2.015], [6.372, 3.599, 2.017], [4.704, 1.916, 2.021], [0.038, 5.515, 5.699], [2.72, 8.327, 5.742], [11.09, 0.007, 5.761], [2.747, 2.8, 5.67], [5.575, 5.503, 5.724], [8.257, 8.284, 5.69], [5.543, 11.065, 5.718], [8.289, 2.771, 5.793], [1.376, 4.122, 7.072], [4.192, 6.956, 7.09], [1.391, 9.708, 7.18], [4.148, 1.411, 7.05], [6.928, 4.163, 7.194], [9.631, 6.863, 7.03], [6.903, 9.671, 7.133], [9.689, 1.374, 7.112], [5.505, 8.312, 8.552], [2.798, 11.129, 8.464], [5.528, 2.77, 8.566], [8.286, 5.546, 8.525], [11.005, 8.247, 8.454], [8.367, 11.058, 8.547], [6.9, 6.928, 9.86], [4.044, 9.681, 9.828], [7.008, 1.43, 9.97], [9.75, 9.65, 9.906], [1.354, 1.362, 9.82], [8.327, 8.273, 11.24], [2.656, 2.583, 13.334], [2.227, 8.838, 11.127], [0.494, 10.595, 11.07], [2.191, 3.241, 11.113], [2.632, 8.524, 12.582], [6.191, 0.577, 10.952], [6.197, 4.992, 12.306], [7.89, 3.458, 12.467], [9.19, 7.33, 12.107], [3.667, 0.799, 13.34], [4.87, 10.454, 10.784], [2.771, 5.563, 8.438], [0.003, 2.708, 8.407], [4.118, 4.213, 9.945], [9.778, 4.152, 9.828], [1.36, 6.904, 9.924], [5.449, 5.712, 11.246], [8.559, 2.696, 11.312], [11.567, 5.035, 11.13], [9.565, 1.696, 11.921], [0.162, 10.955, 12.475], [0.94, 2.33, 14.418], [4.538, 6.687, 11.907], [3.81, 3.96, 14.312], [11.164, 5.319, 12.536], [7.474, 9.132, 12.194]], "held_atoms": [0, 1, 2, 3, 4, 5, 6, 7, 8, 9, 10, 11, 12, 13, 14, 15, 16, 17, 18, 19, 20, 21, 22, 23, 24, 25, 26, 27, 28, 29, 30, 31], "kicked_atoms": [60, 69, 81, 83], "direction_of_the_kick": [0, 0, 1], "moves_of_over_0.2_Å_by_the_end_of_the_trial_at_3.928_eV": {"Ge 41": [-0.04, -0.1, 0.18], "Ge 50": [-0.05, 0.03, 0.19], "Si 60": [-0.15, 0.21, 2.78], "Ge 63": [-0.09, -0.03, 0.36], "H 66": [0.03, 0.16, 0.26], "Cl 69": [-0.25, 0.36, 3.49], "Ge 71": [0.0, -0.11, 0.29], "Ge 73": [0.0, -0.07, 0.38], "Ge 74": [0.04, 0.01, 0.21], "Si 78": [-0.05, 0.05, 0.3], "Cl 81": [-0.3, 0.48, 2.4], "Cl 83": [-0.32, 0.41, 2.52], "H 84": [-0.11, 0.1, 0.27]}}, "run_times": ["r²SCAN relaxation in VASP (86 atoms): 585 s on 32 vCPUs (AMD EPYC).", "single point in VASP (r²SCAN), 6 runs (82 to 86 atoms): 98 to 346 s each on 32 vCPUs (AMD EPYC, Intel Xeon).", "single points of a free atom or molecule in VASP, in several spin states (r²SCAN), 3 runs (4 atoms): 62 to 75 s each on 16 vCPUs (AMD EPYC).", "a leg of a r²SCAN trajectory in VASP, 7 runs (86 atoms): 1,951 to 4,643 s each on 32 vCPUs (AMD EPYC, Intel Xeon).", "single points in VASP (r²SCAN, r²SCAN+rVV10, PBEsol, RPBE), 2 runs (82 to 86 atoms): 304 to 377 s each on 32 vCPUs (AMD EPYC).", "single points of a free atom or molecule in VASP, in several spin states (r²SCAN, r²SCAN+rVV10, PBEsol, RPBE) (4 atoms): 84 s on 16 vCPUs (AMD EPYC).", "r²SCAN single point in VASP, with Bader's charges by critic2 (86 atoms): 122 s on 32 vCPUs (AMD EPYC).", "single points in VASP (r²SCAN, HSE06), 2 runs (82 to 86 atoms): 815 to 1,478 s each on 32 vCPUs (AMD EPYC).", "single points of a free atom or molecule in VASP, in several spin states (r²SCAN, HSE06) (4 atoms): 72 s on 16 vCPUs (Intel Xeon)."]}